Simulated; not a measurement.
{"formula": "NbS2", "space_group": "R3m", "property": "barrier to an ion's migration", "of": {"ion": "S", "charge": -2, "mechanism": "vacancy", "path": "the easiest that leads in all three directions"}, "method": {"name": "r²SCAN+rVV10 in a supercell, on paths from nudged elastic bands in the learned potential PET-OMat", "program": "The DFT code, with UPET 0.3.1 and ASE 3.30 for the paths"}, "notes": ["The barrier is the least energy, above the lowest form of one isolated vacancy, at which the hops that were found join into one network in three directions. The energy to make the vacancy, its binding to other defects, and zero-point motion are left out.", "The potential's own figures and the size corrections come from structures that the learned potential PET-OMat relaxed and DFT didn't. The potential was trained on PBE, and has no notion of charge.", "Each energy has its own size correction, for the strain between the defect and its periodic copies, which the potential finds in a cell of 288 atoms. By a sum over point charges, the charge's interaction with its copies makes the barrier too high by about 1.6 eV divided by the static permittivity, which wasn't calculated.", "An element's sites are numbered in the order in which the structure lists them.", "The search follows a limited number of forms and hops, and can miss a lower path.", "Fixed settings of the search for hops, unless a run says otherwise: BFGS relaxes the defect's forms to 0.015 eV/Å or for 150 steps, whichever comes first. Each hop is first relaxed halfway along, in up to 5 of the roomiest ways past the atoms in between. Only hops that may bear on a barrier, and a few more, get a band, by one of those ways. Another way gets one only if its middle lies below that band's top, so a lower way can be missed. A band starts with 5 to 9 images between its ends, and has springs of 1 eV/Å² and the improved tangent. FIRE moves it to 0.3 eV/Å or for 25 steps, and then, with its top image climbing and looser limits for the others, to 0.04 eV/Å or for 80 steps. A band that passes a resting place is split there. A top image that hasn't settled is then moved on its own, by BFGS. A hop is given up if its ends relax to other places, if over 0.12 eV/Å is left on its top image, or if an atom jumps over 2.2 Å between images. In a larger cell BFGS relaxes each form and saddle to 0.01 eV/Å or for 110 steps, with a saddle kept from moving along its band. Any band still running 120 minutes into the search is stopped, and so is any relaxation at 180 minutes.", "Fixed settings of DFT's correction of a hop: it takes up to 10 quasi-Newton steps, which start from the potential's force constants and move no atom over 0.2 Å. They end once the next is predicted to change the energy by under 0.02 eV, or 0.06 after the last that is allowed, and that change is added. A saddle whose first forces reach 0.15 eV/Å (rms) is also tested by a step off it, if any step is left.", "The remaining notes are on the crystal's structure and ground state.", "r²SCAN+rVV10 can choose the wrong magnetic order, or give one to a crystal that really has none."], "caution": "Some of these results are doubtful; see the notes after them.", "values": {"barrier_in_all_three_directions_eV": 2.74, "hops_calculated_in_DFT": [{"between": "S2 and S1", "length_Å": 3.57, "direction": "along ⟨−2 2 1⟩", "saddle_above_the_lowest_form_eV": 2.74}], "energy_above_the_lowest_form_eV": {"S2": 0.0, "S1": 0.0}, "neighbours_of_the_moving_ion": {"at_the_limiting_saddle": "1 Nb at 2.43 Å and 4 S at 3.03 to 3.47 Å", "nearest_other_atom_there": "Nb at 3.24 Å", "nearest_Nb_there_had_they_not_moved": "3.18 Å", "nearest_Nb_when_it_is_on_its_lattice_site": "3 at 2.48 Å"}, "size_correction_in_the_barrier_eV": -0.03, "by_the_learned_potential_alone": {"barrier_in_all_three_directions_eV": 2.78, "energies_along_the_limiting_hop_without_size_correction_eV": [0.0, 0.17, 1.01, 2.29, 2.81, 2.44, 1.42, 0.28, 0.01], "limiting_hop_bows_by_Å": 0.1}}, "structure": {"cell": {"a": 3.34, "c": 18.383}, "sites": [["Nb", "3a", 0, 0, 0], ["S", "3a", 0, 0, 0.2487], ["S", "3a", 0, 0, 0.4183]], "relaxed_in": "r²SCAN+rVV10", "starting_structure": "a calculated one from the Materials Project"}, "ground_state": {"method": "r²SCAN+rVV10", "program": "dft", "energy_above_hull_meV_per_atom": 0, "magnetic_order": "antiferromagnetic"}, "notes_on_the_results": {"notes": ["The supercell has 48 atoms and repeats every 8.0 Å, with the crystal's lattice held. The vacancy is made by removing S²⁻, against a uniform background charge, so no polaron goes with it. The crystal's gap is too narrow to tell whether the vacancy keeps that charge, or passes some of it to the bands.", "As the potential relaxes it, without DFT, the vacancy is lowest at S2. It is 0.01 eV higher at S1.", "The path also needs 1 other kind of hop, with a lower saddle, which this calculation left to the potential.", "The supercell's net moment is 2.0 μB with the vacancy at rest, and 1.6 at the saddle. Each was started from one pattern of spins, and other states of the spins or orbitals, which weren't searched, could shift the barrier.", "On the potential's vacancy and saddle, r²SCAN+rVV10 found forces of 0.23 eV/Å (rms). Relaxing them in r²SCAN+rVV10 moved atoms by up to 0.18 Å. That took 2 steps for the vacancy and 3 steps for the saddle.", "Of 6 candidate hops, the potential has a finished band for each. With no correction for the cell's size, it has the limiting hop's top at 2.81 eV. The lowest hops that this calculation left to the potential are one from S2 to S1, of 3.12 Å along c, with its top at 0.41 eV; one from S2 to S2, of 3.34 Å along a, at 0.90 eV; one from S1 to S1, of 3.34 Å along a, at 0.99 eV.", "No barrier is given for the easiest path, since DFT didn't settle the saddle in 10 steps from the learned potential's structure.", "To the potential this lattice is squeezed, with a mean pressure of 1.6 GPa, which can shift its own values. PET-OMat takes no spins as input, and learned mostly from parallel ones.", "In the supercell the potential has 0.90 eV for the saddle that limits its own easiest path, and on the same structures, with no atom moved, a second potential, MACE-MPA-0, has 0.90 eV.", "The remaining notes are on the crystal's structure and ground state.", "In its magnetic order, a distortion shifts atoms by up to 0.01 Å, which is averaged out in the structure that is given.", "Calculated moments can open a gap as narrow as this crystal's in one that is really a metal, as r²SCAN's do in TaSe₂, though a real gap may also be wider."]}, "run_times": {"this_property": ["The learned potential PET-OMat, relaxations and nudged elastic bands for a vacancy's hops, then single points of the smaller cell in MACE-MPA-0 (47 atoms, at least 6 paths, minima and saddles relaxed again with 287 atoms): 2.9 min on 16 vCPUs (AMD EPYC).", "The learned potential PET-OMat, finite-difference Hessian to precondition DFT's steps, 3 runs (47 atoms): 22 to 29 s each on 4 vCPUs, summing to 75 s.", "r²SCAN+rVV10 single point, 11 runs (47 atoms, 6 k-points, spin-polarised, charged cell): 16 to 45 s each on 16 vCPUs (AMD EPYC), summing to 5.2 min.", "Together these used 2.2 vCPU-hours."]}}